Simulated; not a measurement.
{"formula": "Fe5Ge3", "space_group": "Cmcm", "property": "altermagnetism and spin splitting", "method": {"name": "r²SCAN", "program": "dft", "known_error": "Its classing of a given order agreed with a second analysis for all 137 antiferromagnets in our tests, so it is as sure as the calculated order and structure."}, "notes": ["These values belong to the calculated collinear order, which may well not be the real one, and another order would have others.", "The remaining notes are on the crystal's structure and ground state.", "r²SCAN puts the magnetic metals Cr, Fe and Co too low in energy beside many of their compounds, so one that has been made can seem unstable, most of all where that element is among its competing phases.", "r²SCAN can give a metal moments that are too large, or that the real one lacks, and can choose the wrong order."], "caution": "The crystal's structure or ground state is in some doubt; see the notes after the results.", "values": {"is_altermagnet": false, "largest_spin_moment_within_a_sphere_μB": 2.82, "best_other_order_less_best_altermagnet_meV_per_magnetic_atom": -198}, "measured": ["Measured on Fe5Ge3 (B8_2, P63/mmc): ordered moment 2.4 μB (for Fe, 0 K, 2c site).", "Measured on Fe5Ge3 (B8_2, P63/mmc): ordered moment 1.9 μB (for Fe, 0 K, 2d site)."], "structure": {"cell": {"a": 11.969, "b": 7.127, "c": 4.799}, "sites": [["Fe", "4c", 0, 0.2392, 0.25], ["Fe", "8e", 0.3293, 0, 0], ["Fe", "8g", 0.1004, 0.8966, 0.25], ["Ge", "4c", 0, 0.5973, 0.25], ["Ge", "8g", 0.1979, 0.2016, 0.25]], "relaxed_in": "r²SCAN", "starting_structure": "a guess, made by putting other elements into another crystal's structure, and relaxing or resizing it with learned potentials"}, "ground_state": {"method": "r²SCAN", "program": "dft", "energy_above_hull_meV_per_atom": 120, "magnetic_order": "antiferromagnetic", "kind_of_order_is_decided_in_this_method": false}, "notes_on_the_results": {"notes": ["In the calculated order, spins are parallel out to 3.01 Å, and opposed in all of the Fe2–Fe3 pairs at 3.08 Å and in none at 3.18 Å. An element's sites are numbered as they come in the structure. The real crystal's pattern can be another.", "It isn't an altermagnet, since a translation takes one spin's atoms to the other's, which makes the two spins' bands the same at every k-point. Of the orders that were searched, the best altermagnet lies 198 meV per Fe higher. That compares the best order of each sort on the structure and k-points of the search's rougher runs, and so leaves out what each gains by relaxing.", "The remaining notes are on the crystal's structure and ground state.", "The crystal's relaxation began in space group P6_3/mcm with 16 atoms in the primitive cell, and didn't keep that symmetry.", "Another structure of this formula, one built by analogy with a form of Ni₅Ge₃, in space group C2/c, lies 60 meV per atom below the crystal.", "The magnetic order is undecided, since the lowest states are too close to rank with confidence.", "Against the structure on which the magnetic orders were first compared, the lowest one's relaxation strains the crystal by up to 2.0% and shifts atoms by up to 0.22 Å."]}}